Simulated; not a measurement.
{"formula": "ZrGe", "space_group": "Cmcm", "property": "relaxed structure and formation energy", "method": {"name": "r²SCAN", "program": "dft", "known_error": "On alloys and other crystals with few anions or none in our tests, it missed measured formation enthalpies by 0.05 eV per atom and volumes by 1.5% on average. Its competing phases and elements may have used one too. Put on one zero, their energies agreed within 0.13 meV per atom in nine of ten, but about one magnetic run in fifty ended in another state."}, "notes": ["A learned potential took the relaxation's first steps, and DFT finished it. No distortion of lower symmetry was looked for, except any that an order of spins or orbitals brings, so the crystal may be unstable against one.", "The hull is built from a list of measured and predicted phases of these elements, in the same method. Most of those were relaxed by a learned potential and then loosely by DFT, which in a few left the potential's cell as it was.", "In our tests the cohesive energies of 22 transition metals missed by 0.4 eV per atom on average, and a compound carries its elements' errors in proportion.", "The states at the Fermi level are averaged over about 0.1 eV.", "The formation energy is relative to ω-Zr (lower in r²SCAN than its usual form) and diamond Ge."], "values": {"formation_energy_eV_per_atom": -0.862, "energy_above_hull_meV_per_atom": 12, "cohesive_energy_eV_per_atom": 5.65, "band_gap_eV": 0.0, "states_at_fermi_level_per_eV_per_atom": 0.29, "unenhanced_sommerfeld_coefficient_mJ_per_K2_per_mol_of_atoms": 0.69, "density_g_per_cm3": 7.25, "volume_Å3_per_atom": 18.76, "magnetic_order": "none", "dimensions_of_bonding": 3, "is_polar": false, "nearest_neighbours_Å": {"Ge–Ge": 2.63, "Zr–Ge": 2.74}, "neighbours": {"Zr": "7 Ge (1 at 2.74, 4 at 2.78 and 2 at 3.02 Å) and 6 Zr (2 at 3.48 and 4 at 3.49 Å)", "Ge": "2 Ge at 2.63 Å and 7 Zr (1 at 2.74, 4 at 2.78 and 2 at 3.02 Å)"}, "lowest_mixture_of_other_formulas": [{"formula": "Zr5Ge4", "space_group": "P4_12_12", "share_of_atoms": 0.75, "formation_energy_eV_per_atom": -0.921, "structure_is_from": "the Materials Project"}, {"formula": "ZrGe2", "space_group": "Cmcm", "share_of_atoms": 0.25, "formation_energy_eV_per_atom": -0.625, "structure_is_from": "the Materials Project"}], "energy_above_that_mixture_meV_per_atom": -15}, "measured": ["Measured on ZrGe (Pnma): band gap 0 eV (metallic, no gap)."], "structure": {"cell": {"a": 3.826, "b": 10.145, "c": 3.867}, "sites": [["Zr", "4c", 0, 0.1425, 0.25], ["Ge", "4c", 0, 0.4122, 0.25]], "relaxed_in": "r²SCAN", "before_relaxation": {"source": "a calculated one from the Alexandria database", "space_group": "Cmcm", "cell": {"a": 3.844, "b": 10.185, "c": 3.889}, "sites": [["Zr", "4c", 0, 0.1424, 0.25], ["Ge", "4c", 0, 0.412, 0.25]]}}, "notes_on_the_results": {"notes": ["The crystal lies 12 meV per atom above another structure of this formula, one from the Materials Project in space group Pnma. That structure has a formation energy of −0.875 eV per atom and 18.8 Å³ per atom, and is listed with 8 atoms in its primitive cell. On its own mesh of k-points, that structure's gap is zero in r²SCAN. The Materials Project or the COD lists a sample in that space group.", "The relaxed crystal is itself among the listed phases, one built by analogy with a form of ZrSi.", "No lower state came from starting with parallel spins.", "Its electrons could fill whole bands, but these overlap the next by at least 1.03 eV."]}, "run_times": {"relaxation_and_ground_state": ["The learned potential PET-MAD, first guess at the structure, which DFT may not use (4 atoms): 12 s on 4 vCPUs (AMD EPYC).", "r²SCAN single point, 4 runs (4 atoms): from 8 s (480 k-points, light settings) to 12 s (480 k-points, spin-polarised, light settings) on 4 vCPUs (AMD EPYC), summing to 41 s.", "r²SCAN relaxation (4 atoms, 480 k-points, 5 steps): 14 s on 4 vCPUs (AMD EPYC).", "r²SCAN relaxation (4 atoms, 2,880 k-points, 6 steps): 17 s on 16 vCPUs (AMD EPYC).", "r²SCAN single point with band energies (4 atoms, 560 k-points, bands at 481 k-points): 11 s on 4 vCPUs (AMD EPYC).", "Together these used 9.7 vCPU-minutes."]}}